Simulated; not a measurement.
{"formula": "Sr6Rh2Pt", "space_group": "P-31m", "property": "optical response and colour of a metal", "method": {"name": "r²SCAN", "program": "dft", "known_error": "In our tests on 21 metals, its reflectance near 633 nm missed the measured one by 4 percentage points in the median, but by 19 to 28 in copper, TiN and AuAl₂, and in an earlier test by 38 in VN."}, "notes": ["The spectrum is that of independent particles, without local fields or spin–orbit coupling. The free electrons' damping isn't calculated, but taken as 0.1 eV. The transitions between bands are smeared by 0.1 eV, and their lifetimes, which would smooth peaks and dips, are left out.", "A reflectance is a flat surface's at normal incidence, and the colour is that of its mirror reflection in daylight. They and ε are means over polarisations. The film is free-standing and has that mean ε, and the sunlight is AM1.5G. The sphere is far smaller than the wavelength, and a value for a range is a mean over photon energy.", "The lowest plasmon is taken as the first energy at which ε₁ rises through zero with an ε₂ under 2, or under 5 if that zero is sharp. The strongest peak of energy loss can lie far higher."], "structure": {"cell": {"a": 7.323, "c": 7}, "sites": [["Sr", "6k", 0.3357, 0, 0.2398], ["Rh", "2c", "1/3", "2/3", 0], ["Pt", "1b", 0, 0, 0.5]], "relaxed_in": "r²SCAN", "starting_structure": "a calculated one from the Alexandria database"}, "values": {"unscreened_plasma_energy_of_free_electrons_eV": 2.63, "least_unscreened_plasma_energy_over_polarisations_eV": 2.35, "polarisation_of_plasmon_and_onset": "along c", "lowest_plasmon_eV": 5.64, "interband_onset_eV": null, "reflectance_percent": {"450 nm": 40, "550 nm": 44, "633 nm": 51, "650 nm": 52}, "permittivity_at_633_nm": {"ε1": -3.5, "ε2": 9.7}, "interband_ε2": {"0.5 eV": 28, "0.75 eV": 24, "1 eV": 26, "1.25 eV": 19, "1.5 eV": 16, "2 eV": 9.2, "3 eV": 6.5, "5 eV": 2.5}, "plasmonic_quality_−ε1/ε2_at_633_nm": 0.36, "colour_CIELAB": {"L*": 73, "a*": 2, "b*": 5, "C*": 6}, "sunlight_absorbed_by_an_opaque_piece_percent": 49, "daylight_through_a_10_nm_film_percent": 45, "width_of_hyperbolic_range_eV": 0.0, "absorption_of_a_small_sphere_in_water_um2_per_um3": {"400 to 700 nm": 32, "700 to 1350 nm": 8.4}, "mean_interband_ε2_from_800_to_2500_nm": 22}, "ground_state": {"method": "r²SCAN", "program": "dft", "energy_above_hull_meV_per_atom": 62, "magnetic_order": "none"}, "notes_on_the_results": {"notes": ["The free electrons' plasma energy is 2.63 eV (2.4 across c and 3.1 along c). The plasmon is given for light polarised along c, where the crystal conducts best. With the transitions between bands, the lowest plasmon lies at 5.64 eV, where that polarisation's ε₁ rises through zero and ε₂, with the free electrons' part, is 1.8. By axis, the lowest plasmons are: none under 8 eV (a zero at 0.49 eV is too damped) across c and 5.64 eV along c.", "Up to 8 eV, the mean ε₂ of the transitions between bands has a local peak of 2.6 at 6.6 eV. For light polarised along c, the ε₂ of the transitions between bands is already over 1 at 0.3 eV, the lowest energy that is looked at, so no onset is given. A clear window, in which it stays under 1 just above the plasmon, is looked for only where the plasmon lies under 5 eV.", "Between 0.5 and 5 eV, a small sphere of it in water absorbs with its most prominent peak at 4.84 eV, where its cross-section for each volume is 102 μm² per μm³ and ε is −1.0 + 2.7i. The sphere's plasmon needs ε₁ near −3.5 and a small ε₂.", "From 0.49 eV to 1.03 eV, ε₁ is negative for one polarisation and positive for another, and that is the widest of several such stretches. But to count as hyperbolic it has to be larger in size than ε₂ in both, and no such range is 0.05 eV wide. Within that stretch it comes nearest at 0.72 eV, where ε is 7.0 + 28i across c and −5.8 + 22i along c."]}, "run_times": {"this_property": ["r²SCAN single point with independent-particle optics (9 atoms, 252 k-points, 188 bands, k·p interpolation between the k-points): 1.9 min on 4 vCPUs (AMD EPYC)."]}}